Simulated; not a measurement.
{"formula": "NaScPuCl6", "space_group": "P-31c", "property": "effective masses", "method": {"name": "r²SCAN+rVV10 without spin–orbit coupling or phonons, as the bare bands' conductivity masses, averaged over each edge's carriers at 300 K", "program": "The DFT code and BoltzTraP2 26.3.1"}, "notes": ["A carrier's mass is the harmonic mean over directions.", "The distance to the next band is the least at one k-point, among the states within 0.1 eV of the edge.", "The masses are averaged over magnetic domains.", "A density-of-states mass is that of one band with both spins which would hold as many carriers.", "The moments are held in their order, which a real crystal may have lost at 300 K. Another order, even of nearly the same energy, can halve or double a heavy mass.", "Values are capped at 50 mₑ. A heavier mass is only rough, and the interpolation's noise can make it far too light.", "In reality an actinide's 5f bands are much changed by spin–orbit coupling and by correlation, which are left out, so the figures for any edge that is made of them are only a rough guide.", "The remaining notes are on the crystal's structure and ground state.", "A partly filled 5f shell has several states in r²SCAN, and a calculation can end in one that is up to 0.1 eV per atom above the lowest, with another gap and another ranking of the magnetic orders.", "r²SCAN puts the filled 5f levels of plutonium too high and the empty ones too low, so the real gap may be much wider than r²SCAN's, as it was by 1.5 to 2 eV in our tests of three dioxides.", "r²SCAN+rVV10 can choose the wrong magnetic order, or give one to a crystal that really has none."], "caution": "Some of these results are doubtful; see the notes after them.", "structure": {"cell": {"a": 6.767, "c": 11.946}, "sites": [["Na", "2b", 0, 0, 0], ["Sc", "2c", "1/3", "2/3", 0.25], ["Pu", "2d", "2/3", "1/3", 0.25], ["Cl", "12i", 0.0302, 0.3606, 0.1271]], "relaxed_in": "r²SCAN+rVV10", "starting_structure": "a calculated one from the Alexandria database"}, "values": {"electron_mass_mₑ": 8.2, "electron_masses_by_direction_mₑ": {"in the ab plane": 5.8, "along c": 48}, "electron_density_of_states_mass_mₑ": 10, "effective_density_of_conduction_states_at_300_K_per_cm3": 8.1e+20, "conduction_bottom_at": "M", "distance_to_the_next_conduction_band_of_its_spin_eV": 0.0, "distance_to_the_conduction_bottom_of_the_other_spin_eV": 0.37, "hole_mass_mₑ": "over 50", "hole_masses_by_direction_mₑ": {"in the ab plane": "over 50", "along c": "over 50"}, "hole_density_of_states_mass_mₑ": 13, "effective_density_of_valence_states_at_300_K_per_cm3": 1.2e+21, "valence_top_at": "Γ", "distance_to_the_next_valence_band_of_its_spin_eV": 0.0, "distance_to_the_valence_top_of_the_other_spin_eV": "over 3"}, "ground_state": {"method": "r²SCAN+rVV10", "program": "dft", "energy_above_hull_meV_per_atom": 40, "magnetic_order": "ferromagnetic", "kind_of_order_is_decided_in_this_method": false}, "notes_on_the_results": {"notes": ["Holes, whose edge lies at Γ: 58 mₑ in the ab plane and 180 along c, with a harmonic mean of 74. Their density-of-states mass, that of one band with both spins which would hold as many carriers as all their valleys do, is 13.4 mₑ. At the edge's own wavevector, the next band of its spin lies 0.03 eV lower. Among the states within 0.1 eV of the edge, that vertical distance falls to zero. The other spin's edge lies about 4.10 eV lower.", "The gap of these bands, 0.51 eV, is well under HSE06's, 1.01, so their edges may be other states than the real ones, or have other shapes.", "A check of the slopes at some points suggests that the interpolation makes the holes about 8% too heavy.", "The remaining notes are on the crystal's structure and ground state.", "The ground state's moments on plutonium are the spins alone, without the orbital moments that spin–orbit coupling brings. The real moments on plutonium, and their order, may be quite different, or they may vanish.", "The magnetic order is undecided, since the lowest states are too close to rank with confidence.", "A distortion to a lower symmetry strains the crystal by up to 1.7% and shifts atoms by up to 0.08 Å, which is averaged out in the structure that is given."], "on_the_method": {"known_error": "We have no test on magnets or on bands as narrow as its electrons' and holes', whose masses depend strongly on the functional, and whose real carriers often hop as small polarons."}}, "run_times": {"this_property": ["r²SCAN+rVV10 single point with band energies, 5 runs (18 atoms, 96 k-points, spin-polarised): from 78 s (bands at 79 k-points) to 5.2 min (bands at 302 k-points) on 16 vCPUs, summing to 19 min.", "BoltzTraP2, band interpolation and Boltzmann transport (18 atoms, 17 bands, 397 irreducible k-points): 6 s on 4 vCPUs (AMD EPYC).", "Together these used 5.2 vCPU-hours."]}}